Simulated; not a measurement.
{"formula": "TlCuUSe4", "space_group": "P2_1/m", "property": "relaxed structure and formation energy", "method": {"name": "r²SCAN+rVV10", "program": "dft", "known_error": "On compounds of Pa to Cm in our tests, with or without rVV10, it missed over 50 measured formation enthalpies by 0.07 to 0.08 eV per atom and 147 volumes by 2.2% on average. Its competing phases and elements may have used any of our builds. Put on one zero, their energies agreed within 0.13 meV per atom in nine of ten, but about one magnetic run in fifty ended in another state."}, "notes": ["A learned potential took the relaxation's first steps, and DFT finished it. No distortion of lower symmetry was looked for, except any that an order of spins or orbitals brings, so the crystal may be unstable against one.", "The values with spin–orbit coupling rest on a further run, with no atom moved and the spins started along c. All the others leave it out. With Pa to Cm we haven't tested the coupling's effect on the formation energy against measurement, and it can differ much between functionals and between programs.", "The hull is built from a list of measured and predicted phases of these elements, in the same method. Most of those were relaxed by a learned potential and then loosely by DFT, which in a few left the potential's cell as it was.", "In our tests the cohesive energies of 22 transition metals missed by 0.4 eV per atom on average, and a compound carries its elements' errors in proportion.", "In our tests the cohesive energies of Th to Cm missed by up to 1 eV per atom.", "Without spin–orbit coupling, which lowers free atoms of Tl, Pb, Bi and Po, the cohesive energy is too high.", "The states at the Fermi level are averaged over about 0.1 eV.", "A label such as Se1 counts that element's sites, in the structure's order.", "The formation energy is relative to hcp Tl, fcc Cu, α-U and trigonal Se.", "Our list of phases has no other structure of this formula, so none was compared.", "A partly filled 5f shell has several states in r²SCAN, and a calculation can end in one that is up to 0.1 eV per atom above the lowest, with another gap and another ranking of the magnetic orders.", "The moments on uranium are the spins alone, without the orbital moment, which opposes the spin and is usually as large or larger. The real moments on uranium, and their order, may be quite different, or they may vanish.", "Uranium has no stable isotope, so this crystal is radioactive.", "r²SCAN+rVV10 can give a metal moments that are too large, or that the real one lacks, and can choose the wrong order."], "caution": "Some of these results are doubtful; see the notes after them.", "structure": {"cell": {"a": 7.024, "b": 5.671, "c": 9.138, "beta": 108.45}, "sites": [["Tl", "2e", 0.2489, 0.25, 0.4459], ["Cu", "2e", 0.7523, 0.25, 0.8185], ["U", "2e", 0.2259, 0.25, 0.9398], ["Se", "2e", 0.9291, 0.25, 0.0887], ["Se", "2e", 0.9485, 0.25, 0.6519], ["Se", "4f", 0.4766, 0.5112, 0.7893]], "relaxed_in": "r²SCAN+rVV10", "before_relaxation": {"source": "a calculated one from the Alexandria database", "space_group": "P2_1/m", "cell": {"a": 7.03, "b": 5.715, "c": 9.414, "beta": 107.61}, "sites": [["Tl", "2e", 0.2407, 0.25, 0.4482], ["Cu", "2e", 0.7612, 0.25, 0.8291], ["U", "2e", 0.2324, 0.25, 0.9448], ["Se", "2e", 0.931, 0.25, 0.0901], ["Se", "2e", 0.9612, 0.25, 0.6652], ["Se", "4f", 0.4795, 0.5097, 0.7969]]}}, "values": {"formation_energy_eV_per_atom": -0.835, "energy_above_hull_meV_per_atom": 30, "cohesive_energy_eV_per_atom": 4.16, "band_gap_eV": 0.0, "states_at_fermi_level_per_eV_per_atom": 0.19, "unenhanced_sommerfeld_coefficient_mJ_per_K2_per_mol_of_atoms": 0.45, "density_g_per_cm3": 7.9, "volume_Å3_per_atom": 24.67, "magnetic_order": "antiferromagnetic", "kind_of_order_is_decided_in_this_method": false, "net_moment_μB_per_formula_unit": 0.0, "formation_energy_with_spin_orbit_eV_per_atom": -0.822, "band_gap_with_spin_orbit_eV": 0.0, "states_at_fermi_level_with_spin_orbit_per_eV_per_atom": 0.17, "dimensions_of_bonding": 3, "is_polar": false, "nearest_neighbours_Å": {"Cu–Se": 2.35, "U–Se": 2.73, "Tl–Se": 3.16}, "neighbours": {"Tl": "8 Se at 3.16 to 3.58 Å", "Cu": "4 Se (1 at 2.35, 2 at 2.38 and 1 at 2.39 Å) and 1 U at 3.16 Å [CuSe₄, with angles of 77, 105, 117 and 123°]", "U": "8 Se at 2.73 to 3.02 Å and 1 Cu at 3.16 Å", "Se1": "1 Cu at 2.39 Å, 3 U (1 at 2.83 and 2 at 3.02 Å) and 1 Tl at 3.33 Å", "Se2": "1 Cu at 2.35 Å, 1 U at 2.73 Å and 3 Tl (2 at 3.16 and 1 at 3.24 Å)", "Se3": "1 Cu at 2.38 Å, 1 Se at 2.71 Å, 2 U at 2.95 and 3.01 Å and 2 Tl at 3.38 and 3.58 Å"}, "shortest_distances_of_other_pairs_Å": {"Tl–Cu": 3.72}, "lowest_mixture_of_other_formulas": [{"formula": "TlCuUSe3", "space_group": "Cmcm", "share_of_atoms": 0.857, "formation_energy_eV_per_atom": -1.009, "structure_is_by_analogy": true}, {"formula": "Se", "share_of_atoms": 0.143}], "energy_above_that_mixture_meV_per_atom": 30}, "notes_on_the_results": {"notes": ["Through its 8 Se, Tl shares faces with 2 U, edges with 4 Tl, 3 Cu and 2 U, and corners with 2 Tl, 2 Cu and 4 U. Through its 4 Se, Cu shares edges with 3 Tl and 4 U, and corners with 2 Tl. Through its 8 Se, U shares faces with 2 Tl, edges with 2 Tl, 4 Cu and 4 U, and corners with 4 Tl and 2 U.", "The magnetic order is undecided, since the lowest states are too close to rank with confidence.", "Its electrons could fill whole bands, but these overlap the next by at least 0.75 eV. r²SCAN puts the filled 5f levels of uranium too high and the empty ones too low, which can close a gap."]}, "run_times": {"relaxation_and_ground_state": ["The learned potential PET-OMat, first guess at the structure, which DFT may not use (14 atoms): 9 s on 4 vCPUs (Intel Xeon).", "r²SCAN+rVV10 single point (14 atoms, 24 k-points, spin-polarised): 1.9 min on 4 vCPUs (Intel Xeon).", "r²SCAN+rVV10 single point, 7 runs (spin-polarised, light settings): from 56 s (14 atoms, 144 k-points) to 3.5 min (28 atoms, 72 k-points) on 16 vCPUs (Intel Xeon), summing to 11 min.", "r²SCAN+rVV10 relaxation, 6 runs (spin-polarised): from 6.2 min (14 atoms, 288 k-points, 2 steps) to 38 min (28 atoms, 60 k-points, 9 steps) on 16 vCPUs (Intel Xeon), summing to 94 min.", "r²SCAN+rVV10 single point, 7 runs (light settings): from 17 s (14 atoms, 120 k-points) to 2.0 min (14 atoms, 120 k-points, spin-polarised) on 16 vCPUs (Intel Xeon), summing to 9.4 min.", "r²SCAN+rVV10 single point with band energies (28 atoms, 144 k-points, bands at 112 k-points, spin-polarised): 11 min on 16 vCPUs (Intel Xeon).", "r²SCAN+rVV10 single point with density of states (28 atoms, 32 k-points, 256-point k-mesh for the density of states, spin-polarised): 3.1 min on 16 vCPUs (Intel Xeon).", "r²SCAN+rVV10+SOC single point with density of states (28 atoms, 32 k-points, 256-point k-mesh for the density of states): 9.9 min on 16 vCPUs (Intel Xeon).", "Together these used 37 vCPU-hours."]}}